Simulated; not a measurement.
{"formula": "Na4Ho3YSe8", "space_group": "R-3m", "property": "effective masses", "method": {"name": "r²SCAN+rVV10 without spin–orbit coupling or phonons, as the bare bands' conductivity masses, averaged over each edge's carriers at 300 K", "program": "Our DFT code and BoltzTraP2 26.3.1", "known_error": "We have no test with 4f electrons in the core, and in our tests against HSE06 with spin–orbit coupling, r²SCAN's mean masses were 8% off for the electrons of 12 semiconductors and 13% off for the holes of nine, which were mostly too light."}, "notes": ["A carrier's mass is the harmonic mean over directions.", "The distance to the next band is the least at one k-point, among the states within 0.1 eV of the edge.", "Real 4f levels, which are left out, can lie within the gap, and then take the place of a band edge.", "Spin–orbit coupling splits a degenerate valence top, and can make the holes' density-of-states mass lighter.", "The calculated cell is nearly 4 copies of a smaller one. That folds the bands, so the next band can be the same one, brought from another wavevector.", "The remaining notes are on the crystal's structure and ground state.", "Ho is calculated as trivalent, with its 4f electrons held in the core, so their moment and levels are left out. Its PAW file is pslibrary's, regenerated with an added f projector that was set by agreement with VASP.", "The gap in r²SCAN+rVV10 is usually too narrow, but the 4f levels that are left out, above all Pr's and Tb's, can really lie inside a wide gap, and make the real one narrower still."], "structure": {"cell": {"a": 8.181, "c": 20.592}, "sites": [["Na", "3a", 0, 0, 0], ["Na", "9e", 0.5, 0, 0], ["Ho", "9d", 0.5, 0, 0.5], ["Y", "3b", 0, 0, 0.5], ["Se", "6c", 0, 0, 0.2438], ["Se", "18h", 0.1659, 0.8341, 0.0892]], "relaxed_in": "r²SCAN+rVV10", "starting_structure": "a calculated one from the Alexandria database"}, "values": {"electron_mass_mₑ": 0.52, "electron_masses_by_direction_mₑ": {"in the ab plane": 0.47, "along c": 0.69}, "electron_density_of_states_mass_mₑ": 1.2, "effective_density_of_conduction_states_at_300_K_per_cm3": 3.3e+19, "distance_to_the_next_conduction_band_eV": 0.0, "hole_mass_mₑ": 0.74, "hole_masses_by_direction_mₑ": {"in the ab plane": 0.54, "along c": 2.9}, "hole_density_of_states_mass_mₑ": 1.5, "effective_density_of_valence_states_at_300_K_per_cm3": 4.4e+19, "distance_to_the_next_valence_band_eV": 0.0}, "ground_state": {"method": "r²SCAN+rVV10", "program": "our DFT code", "energy_above_hull_meV_per_atom": 0, "magnetic_order_without_4f_moments": "none"}, "notes_on_the_results": {"notes": ["Two bands meet at the conduction bottom, to within 5 meV.", "Two bands meet at the valence top, to within 5 meV."]}, "run_times": {"this_property": ["Our DFT code, r²SCAN+rVV10 single point with band energies (16 atoms, 3×3×3 k-mesh, bands at 19 k-points): 17 s on 4 vCPUs (Intel Xeon).", "Our DFT code, r²SCAN+rVV10 single point with band energies, 5 runs (16 atoms, 3×3×3 k-mesh): from 21 s (bands at 114 k-points) to 62 s (bands at 320 k-points) on 16 vCPUs (Intel Xeon), summing to 3.2 min.", "BoltzTraP2, band interpolation and Boltzmann transport (16 atoms, 6 bands, 610 irreducible k-points): 11 s on 4 vCPUs (AMD EPYC).", "Together these used 53 vCPU-minutes."]}}